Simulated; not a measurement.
{"formula": "Ti4GaC3", "space_group": "P6_3/mmc", "property": "electron–phonon coupling and superconductivity", "method": {"name": "Harmonic phonons and their coupling to the electrons by linear response in r²SCAN, without spin–orbit coupling, and then the isotropic Eliashberg equations, with an assumed μ* of 0.13, the conventional value (arXiv:cond-mat/9604124), which we take at the phonons' root mean square energy", "program": "dft", "known_error": "In our tests on 39 superconductors it gave 0.3 to 5.5 times the measured transition temperature, and typically 1.3 times, on 20 its λ was typically 1.5 times the value inferred from experiment, and a few metals that hardly superconduct, or don't, got transitions of up to 12 K."}, "notes": ["The mesh of phonons stands for a supercell 12 Å wide. The electrons' smearing of 0.4 eV, with which the phonons were calculated, can hide a weak charge-density wave. For the sums over the Fermi surface, the phonons and their coupling were interpolated onto a much denser mesh.", "A transition temperature of zero means that none was found down to 0.1 K."], "structure": {"cell": {"a": 3.08, "c": 23.174}, "sites": [["Ti", "4e", 0, 0, 0.1554], ["Ti", "4f", "1/3", "2/3", 0.0517], ["Ga", "2c", "1/3", "2/3", 0.25], ["C", "2a", 0, 0, 0], ["C", "4f", "1/3", "2/3", 0.6099]], "relaxed_in": "r²SCAN", "starting_structure": "a calculated one from the Materials Project"}, "values": {"electron_phonon_coupling_lambda": 0.2, "lambda_by_the_element_that_moves": {"Ti": 0.08, "Ga": 0.09, "C": 0.04}, "three_lowest_branches_share_of_lambda_percent": 31, "most_strongly_coupled_share_of_the_zone_that_gives_half_of_lambda_percent": 36, "superconducting_temperature_K": 0.0, "superconducting_temperature_at_other_mu_star_K": {"0.10": 0, "0.16": 0}, "superconducting_temperature_anisotropic_K": 0.0, "sommerfeld_coefficient_with_phonon_enhancement_mJ_per_K2_per_mol_of_formula_units": 4.8, "states_of_both_spins_at_fermi_level_per_eV_per_atom": 0.21, "plasma_energy_eV": 3.1, "root_mean_square_fermi_speed_1e6_m_per_s": 0.46, "coupling_weighted_logarithmic_mean_phonon_energy_meV": 25, "coupling_weighted_root_mean_square_phonon_energy_meV": 40, "lambda_times_mean_square_phonon_energy_meV2": 320, "phonon_energy_below_which_half_of_lambda_lies_meV": 27, "highest_phonon_energy_meV": 90}, "ground_state": {"method": "r²SCAN", "program": "dft", "energy_above_hull_meV_per_atom": 0, "magnetic_order": "none"}, "notes_on_the_results": {"notes": ["With an eighth of the points on the mesh for the Fermi surface, λ comes out 1% higher. The full mesh's density of states is within 3% of the converged one. The phonons' own mesh wasn't refined. At q = (0, 0, 0.5) and q = (0.5, 0, 0.5) in the reciprocal axes of the cell that is given, where a distortion would double the primitive cell, the phonons are merely interpolated, so an instability there could be missed."]}, "run_times": {"this_property": ["r²SCAN single point, 2 runs (16 atoms): 10 s (64 k-points) and 53 s (768 k-points) on 4 vCPUs (Intel Xeon).", "r²SCAN relaxation (16 atoms, 288 k-points, 5 steps): 14 s on 16 vCPUs (Intel Xeon).", "r²SCAN DFPT electron–phonon coupling with its ground state, Boltzmann resistivity and Eliashberg equations (16 atoms, 432 k-points, 16-point q-mesh, 8,192-point fine k- and q-mesh): 82 min on 60 vCPUs (Intel Xeon).", "Together these used 82 vCPU-hours."]}}